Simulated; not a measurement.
{"formula": "Pb2NbO2(SeO3)2Cl", "space_group": "P2_1", "property": "electric field gradients and quadrupole couplings", "method": {"name": "r²SCAN", "program": "dft", "known_error": "In our tests on 74 crystals, 83 quadrupole couplings of various elements lay typically 10% from the measured ones, and within 25% four times in five, though small ones can be far off."}, "notes": ["The gradients are for atoms at rest. Vzz is the tensor's principal value of largest size. A coupling is the size of eQVzz/h, for the isotope's tabulated quadrupole moment Q (Stone, IAEA, INDC(NDS)-0833, 2021). A site's number counts its element's sites in the structure's order.", "Spin–orbit coupling is left out, which can move the gradients at and beside Pb. In our tests it moved some heavy elements' by next to nothing, and Bi's in Bi₂Se₃ by over half.", "We haven't compared a gradient at Pb1 and Pb2 with measurement, so the known error doesn't cover it.", "The remaining notes are on the crystal's structure and ground state.", "The gap in r²SCAN is typically 20 to 30% too narrow, by our tests."], "caution": "Some of these results are doubtful; see the notes after them.", "structure": {"cell": {"a": 8.656, "b": 5.429, "c": 10.803, "beta": 112.31}, "sites": [["Pb", "2a", 0.1837, 0, 0.202], ["Pb", "2a", 0.3122, 0.4523, 0.5213], ["Nb", "2a", 0.342, 0.4465, 0.9302], ["Se", "2a", 0.1142, 0.9479, 0.7932], ["Se", "2a", 0.483, 0.4443, 0.2715], ["Cl", "2a", 0.1421, 0.9306, 0.4523], ["O", "2a", 0.0918, 0.3998, 0.2654], ["O", "2a", 0.1262, 0.2184, 0.8807], ["O", "2a", 0.1759, 0.7344, 0.923], ["O", "2a", 0.3185, 0.3815, 0.1267], ["O", "2a", 0.3289, 0.505, 0.7648], ["O", "2a", 0.421, 0.6967, 0.3339], ["O", "2a", 0.4383, 0.2198, 0.3672], ["O", "2a", 0.4695, 0.1415, 0.9637]], "relaxed_in": "r²SCAN", "starting_structure": "a measured one from the Crystallography Open Database"}, "values": {"sites": {"Pb1": {"Vzz_1e21_V_per_m2": -10.2, "asymmetry": 0.48}, "Pb2": {"Vzz_1e21_V_per_m2": 8.88, "asymmetry": 0.71}, "Nb": {"Vzz_1e21_V_per_m2": -5.92, "asymmetry": 0.56, "isotope": "93Nb", "quadrupole_coupling_size_MHz": 45.8, "highest_NQR_line_MHz": 7.43}, "Se1": {"Vzz_1e21_V_per_m2": -34.9, "asymmetry": 0.16}, "Se2": {"Vzz_1e21_V_per_m2": -36.0, "asymmetry": 0.14}, "Cl": {"Vzz_1e21_V_per_m2": 2.66, "asymmetry": 0.96, "Vzz_axis": "towards a neighbouring Pb", "isotope": "35Cl", "quadrupole_coupling_size_MHz": 5.26, "highest_NQR_line_MHz": 3.01}, "O1": {"Vzz_1e21_V_per_m2": 13.8, "asymmetry": 0.31, "isotope": "17O", "quadrupole_coupling_size_MHz": 8.52, "highest_NQR_line_MHz": 2.51}, "O2": {"Vzz_1e21_V_per_m2": 13.1, "asymmetry": 0.21, "isotope": "17O", "quadrupole_coupling_size_MHz": 8.14, "highest_NQR_line_MHz": 2.42}, "O3": {"Vzz_1e21_V_per_m2": 13.0, "asymmetry": 0.08, "isotope": "17O", "quadrupole_coupling_size_MHz": 8.08, "highest_NQR_line_MHz": 2.42}, "O4": {"Vzz_1e21_V_per_m2": 13.7, "asymmetry": 0.23, "isotope": "17O", "quadrupole_coupling_size_MHz": 8.45, "highest_NQR_line_MHz": 2.51}, "O5": {"Vzz_1e21_V_per_m2": -2.7, "asymmetry": 0.17, "isotope": "17O", "quadrupole_coupling_size_MHz": 1.67, "highest_NQR_line_MHz": 0.498}, "O6": {"Vzz_1e21_V_per_m2": 12.8, "asymmetry": 0.22, "isotope": "17O", "quadrupole_coupling_size_MHz": 7.94, "highest_NQR_line_MHz": 2.36}, "O7": {"Vzz_1e21_V_per_m2": 12.5, "asymmetry": 0.15, "isotope": "17O", "quadrupole_coupling_size_MHz": 7.72, "highest_NQR_line_MHz": 2.31}, "O8": {"Vzz_1e21_V_per_m2": -2.46, "asymmetry": 0.87, "isotope": "17O", "quadrupole_coupling_size_MHz": 1.52, "highest_NQR_line_MHz": 0.412}}}, "ground_state": {"method": "r²SCAN", "program": "dft", "energy_above_hull_meV_per_atom": 0, "magnetic_order": "none"}, "notes_on_the_results": {"notes": ["By Löwdin's projections, Cl's p orbital along the axis of Vzz holds 1.80 electrons, and the two across it 1.86 each on average. These counts move charge from anions to cations, so they compare only between sites with like neighbours, and to about 0.03 electron. In our tests an imbalance of under 0.2 electron followed the gradient poorly.", "Where the asymmetry is near 1, Vzz's sign and axis say little."]}, "run_times": {"this_property": ["r²SCAN single point with electric field gradients (28 atoms, 96 k-points): 31 s on 16 vCPUs (AMD EPYC).", "r²SCAN single point (28 atoms, 96 k-points): 39 s on 16 vCPUs (AMD EPYC).", "Together these used 19 vCPU-minutes."]}}